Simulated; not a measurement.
{"formula": "Th2CoNi", "space_group": "P2_1/m", "property": "Bader charges", "method": {"name": "r²SCAN, with Bader's analysis of the density", "program": "our DFT code", "known_error": "In our tests on over 100 crystals, our DFT code's and VASP's mean charges of an element differed by 0.01 e in the median, and by about 0.3 e at most, in perchlorates, where our DFT code's match a calculation with all the electrons."}, "notes": ["A Bader charge is not an oxidation state: in a salt it's usually smaller, and in an alloy it also counts how the atoms share the space.", "Our own script averages the atoms' charges, and gives any maximum of the density on a bond between two like atoms of a non-metal or metalloid to those atoms.", "Electrons between the atoms, as in an electride, count as an atom's unless the density has a maximum there.", "The values leave out spin–orbit coupling."], "structure": {"cell": {"a": 5.875, "b": 4.098, "c": 7.424, "beta": 109.04}, "sites": [["Th", "2e", 0.234, 0.25, 0.43], ["Th", "2e", 0.2345, 0.25, 0.9406], ["Co", "2e", 0.6919, 0.25, 0.7915], ["Ni", "2e", 0.6661, 0.25, 0.2928]], "relaxed_in": "r²SCAN", "starting_structure": "a calculated one from the Open Quantum Materials Database"}, "values": {"mean_charges_e": {"Th": 1.25, "Co": -1.27, "Ni": -1.22}, "mean_basin_volumes_Å3": {"Th": 23.6, "Co": 18.6, "Ni": 18.7}}, "ground_state": {"method": "r²SCAN", "program": "our DFT code", "energy_above_hull_meV_per_atom": 0, "magnetic_order": "none"}, "run_times": {"this_property": ["Our DFT code, r²SCAN single point with Bader charges (8 atoms, 528 k-points): 50 s on 16 vCPUs (Intel Xeon)."]}}